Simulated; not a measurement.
{"formula": "CaLaAgTe3", "space_group": "P2_1/m", "property": "point defect", "of": {"defect": "Li on Ca's site"}, "method": {"name": "r²SCAN+rVV10 supercell at one k-point, searched from several starting structures in PBEsol, corrected for its size, and set against HSE06's band edges", "program": "VASP 6.6.1, with our DFT code for the band edges and the permittivity, and pydefect 0.10.1 for the correction", "known_error": "Twenty-four acceptors' levels were 0.26 eV from measured ones on average, and mostly too deep; formation energies were 0.5 eV off for Schottky and Frenkel pairs, nearly all in halides, and a like calculation of neutral oxygen vacancies was 0.8 eV off."}, "notes": ["Charges from +1 to −1 were calculated, in a supercell of 48 atoms whose images lie 11.7 Å apart. There, at one mean-value k-point, away from Γ, VASP relaxed eight defect structures with PBEsol, and then, with r²SCAN+rVV10, the best at each charge that the defect held. A relaxation stops, often at its first step in the second functional, once it is predicted to gain under 4 meV more in the first or 8 meV in the second, and that gain is counted. One that runs out of steps may have up to 50 meV left. The size correction (after Kumagai and Oba) uses a static permittivity of 12.6 to 17.5 by axis.", "Only the nearest neighbours are listed, so longer bonds may be left out.", "The remaining notes are on the crystal's structure and ground state.", "r²SCAN+rVV10 puts Cu's and Ag's filled d levels too high, so such a compound's gap is typically 0.6 to 1.1 eV too narrow, and can close.", "With spin–orbit coupling a gap in r²SCAN+rVV10 is usually too narrow, so it needn't be nearer the real one than the gap without."], "caution": "Some of these results are doubtful; see the notes after them.", "structure": {"cell": {"a": 8.944, "b": 4.37, "c": 9.805, "beta": 102.97}, "sites": [["Ag", "2e", 0.0803, 0.25, 0.0794], ["Ca", "2e", 0.6685, 0.25, 0.6651], ["La", "2e", 0.1865, 0.25, 0.7419], ["Te", "2e", 0.0867, 0.25, 0.3697], ["Te", "2e", 0.5815, 0.25, 0.3374], ["Te", "2e", 0.7459, 0.25, 0.9963]], "relaxed_in": "r²SCAN+rVV10", "starting_structure": "a calculated one from the Alexandria database"}, "values": {"host_band_gap_eV": 1.25, "stable_charges": [0, -1], "further_charges_may_be_stable": true, "transition_levels": [{"charges": "0/-1", "above_valence_band_eV": null, "below_conduction_band_eV": null}], "formation_energy_with_fermi_level_at_valence_band_top_eV": {"0": null, "-1": 0.9}, "formation_energy_with_fermi_level_in_mid_gap_eV": 0.27, "growth_for_these_energies": {"favours_the_defect": "most", "chemical_potentials_from_elements_at_0_K_eV": {"Li": -1.65, "Ca": -3.61}, "in_equilibrium_with": ["the phases into which the crystal would decompose, in its place", "elemental Ag", "solid CaTe from the Materials Project", "solid Ag₂Te from the Materials Project", "solid Li₂Te from the Materials Project"]}}, "ground_state": {"method": "r²SCAN+rVV10", "program": "our DFT code", "energy_above_hull_meV_per_atom": 21, "magnetic_order": "none"}, "notes_on_the_results": {"notes": ["Aligned by the mean electrostatic potential, HSE06's valence-band top lies 0.23 eV below r²SCAN+rVV10's, and its conduction-band bottom 0.07 eV above r²SCAN+rVV10's, whose gap is 0.95 eV with the supercell's settings. These values leave out spin–orbit coupling, which narrows the ground state's gap by 0.20 eV. Unless it is said below, a deep level stays put while those edges move, so its depth changes by that edge's shift.", "The level (0/−1) isn't settled: at a charge of 0, not every starting structure settled in the search for a distortion that traps its hole. It isn't known whether the defect can turn positive.", "At a charge of −1, it has 6 Te at 2.98 to 3.25 Å and 2 Ag at 3.73 to 3.77 Å, where Ca had 6 Te at 3.12 to 3.17 Å and 2 Ag at 3.68 Å.", "These energies put the crystal 21 meV per atom above its competing phases of other formulas, which is within the functional's error, so it is taken as level with them, which narrows the chemical potentials' range or fixes them.", "Much of the conduction-band bottom lies on La, whose 4f levels r²SCAN+rVV10 misplaces, so the defect's levels are less sure than usual.", "These further numbers aren't settled. With a calculated band mass of 0.52 free-electron masses, a hydrogen-like model would bind the hole at a charge of 0 by roughly 0.031 eV.", "These numbers aren't settled, and are only for information. With the Fermi level at the valence-band top, the formation energy came out at 0.87 eV or less at a charge of 0. A bound isn't a run's energy, but that of the next charge with a weakly bound carrier added.", "With the Fermi level less than 0.36 eV below the conduction-band bottom its energy is below zero, so it would form until it had pushed the Fermi level back."]}, "run_times": {"this_property": ["Our DFT code, r²SCAN single point, 2 runs (12 atoms): 14 s (24 k-points) and 23 s (100 k-points) on 4 vCPUs (AMD EPYC).", "Our DFT code, r²SCAN single point with band energies, 2 runs (12 atoms, 72 k-points): 11 s (bands at 33 k-points) and 19 s (bands at 124 k-points) on 16 vCPUs (AMD EPYC).", "Our DFT code, r²SCAN single point with band energies, 2 runs (12 atoms): 15 s (48 k-points, bands at 4 k-points) and 20 s (72 k-points, bands at 22 k-points) on 4 vCPUs.", "Our DFT code, HSE06 single point with band energies (12 atoms, 48 k-points, bands at 3 k-points): 2.3 min on 32 vCPUs (Intel Xeon).", "Our DFT code, HSE06 single point (12 atoms, 48 k-points): 97 s on 32 vCPUs (Intel Xeon).", "Our DFT code, r²SCAN DFPT Γ-point phonons, permittivity and Born charges with their ground state (12 atoms, 72 k-points, further k-points of its own for the field's response): 1.9 min on 16 vCPUs (AMD EPYC).", "pydefect, finite-size charge corrections, 9 runs: 2 to 3 s each on 4 vCPUs (AMD EPYC), summing to 20 s.", "Its runs, timed or not, include those on the perfect crystal, and any on an element, but not those behind its hull of competing phases."]}}